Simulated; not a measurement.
{"material": "Si₀.₅₆₂₅Ge₀.₄₃₇₅/Si₀.₄₀₆₂₅Ge₀.₅₉₃₇₅ on Si₀.₅Ge₀.₅(001)", "family": "junctions of silicon, germanium and tin", "design": {"substrate": "Si0.5Ge0.5", "face": "001", "first": "Si0.5625Ge0.4375", "second": "Si0.40625Ge0.59375"}, "junction": "Si₀.₅₆₂₅Ge₀.₄₃₇₅/Si₀.₄₀₆₂₅Ge₀.₅₉₃₇₅ on Si₀.₅Ge₀.₅(001)", "substrate": "Si0.5Ge0.5", "face": "001", "method": "VASP. Each layer is strained to the substrate's lattice and relaxed in r²SCAN+rVV10. Its band edges are HSE06's, plus the shift that spin–orbit coupling gives the valence edge in r²SCAN. A superlattice of the two, relaxed in r²SCAN, lines them up. An alloy's conduction edge is the centre of its lowest unfolded valley. Its valence edge comes from the centre of its cell's three top levels, split again by the standard three-band formula, with its parents' calculated splitting under this strain and the cell's own strength of spin–orbit coupling.", "check_against_measurements": {"summary": "Against 19 measured junctions on (001), the barrier for holes missed by 0.10 eV on average, which passed narrowly. Most were measured by only one laboratory each, 17 have pure silicon as one side, and only three differ in tin, by up to 10%. The four barriers for electrons all join silicon to alloys with at most 35% germanium, so those in germanium-rich or tin alloys are unchecked, as are junctions of germanium with its tin alloys, the (110) face and the gaps.", "properties": {"barrier for holes": {"bar": "met", "least_change_taken_as_resolved": "0.2 eV"}, "barrier for electrons": {"bar": "missed, with only four measured junctions against the six needed, though those were 0.05 eV off on average", "least_change_taken_as_resolved": "0.2 eV"}}}, "limits": "The atoms are at rest and the interfaces abrupt. Each layer is taken as coherent and uniform, whether or not it could be grown so. This method's gaps are mostly too small, by up to about 0.3 eV in cubic III–V compounds, 0.5 in cubic II–VI ones and 0.9 in ZnO, so it can close a narrow gap that is really open. Against the centre of the top levels in cells of 256 atoms, in r²SCAN without spin–orbit coupling, an alloy's valence edge was mostly within 0.04 eV, but up to 0.12 too low in alloys of very unlike anions, whose highest, partly localised level lay up to 0.18 above it. The small cell also mixes the valleys, so the conduction edge can lie 0.3 eV above the cell's lowest level, and is then uncertain by about 0.1.", "definition": "A barrier is the step in energy that a carrier meets in passing from the first layer into the second, as the mean of the superlattice's two interfaces. For electrons it is the second layer's conduction edge less the first's, and for holes the first layer's valence edge less the second's.", "barriers_eV": {"HSE06": {"electrons": 0.14, "holes": -0.117}, "HSE06 with spin–orbit coupling": {"electrons": 0.14, "holes": -0.14}}, "alignment_as_calculated": "of type II, with electrons in the first layer and holes in the second, whose edges lie 0.82 eV apart, though its smaller barrier is near enough to zero for the method's error to change the type", "first_layer": {"material": "Si0.5625Ge0.4375", "cell": "one special quasirandom structure of 32 atoms", "unstrained_a_by_Vegards_law_A": 5.527, "mean_strain_in_plane_percent": 0.25, "strain_along_growth_axis_percent": -0.34, "mean_tensile_stress_in_plane_GPa": 0.5, "mean_bond_lengths_A": {"Ge–Ge": 2.44, "Si–Ge": 2.399, "Si–Si": 2.361}, "band_gap_eV": {"HSE06": 0.999, "HSE06 with spin–orbit coupling": 0.955}, "HSE06_valleys_above_conduction_edge_eV": {"Δ": [0.08, 0.08, 0.0], "X": [0.19, 0.2, 0.14], "L": [0.54, 0.54, 0.55, 0.53], "Γ": [1.64]}, "splitting_of_top_two_valence_bands_from_its_parents_under_this_strain_eV": 0.023, "small_cells_own_highest_level_above_the_valence_edge_eV": -0.005, "structure_before_relaxing": {"cell_A": [[7.836, 0.0, 0.0], [0.0, 7.836, 0.0], [0.0, 0.0, 11.028]], "symbols": ["Si", "Si", "Ge", "Si", "Si", "Si", "Ge", "Si", "Ge", "Si", "Si", "Si", "Ge", "Ge", "Si", "Ge", "Si", "Si", "Si", "Si", "Si", "Ge", "Si", "Ge", "Ge", "Ge", "Si", "Ge", "Ge", "Ge", "Si", "Ge"], "positions_A": [[0.0, 0.0, 0.689], [1.959, 0.0, 2.068], [1.959, 1.959, 3.446], [0.0, 1.959, 4.825], [0.0, 0.0, 6.203], [1.959, 0.0, 7.582], [1.959, 1.959, 8.96], [0.0, 1.959, 10.339], [0.0, 3.918, 0.689], [1.959, 3.918, 2.068], [1.959, 5.877, 3.446], [0.0, 5.877, 4.825], [0.0, 3.918, 6.203], [1.959, 3.918, 7.582], [1.959, 5.877, 8.96], [0.0, 5.877, 10.339], [3.918, 0.0, 0.689], [5.877, 0.0, 2.068], [5.877, 1.959, 3.446], [3.918, 1.959, 4.825], [3.918, 0.0, 6.203], [5.877, 0.0, 7.582], [5.877, 1.959, 8.96], [3.918, 1.959, 10.339], [3.918, 3.918, 0.689], [5.877, 3.918, 2.068], [5.877, 5.877, 3.446], [3.918, 5.877, 4.825], [3.918, 3.918, 6.203], [5.877, 3.918, 7.582], [5.877, 5.877, 8.96], [3.918, 5.877, 10.339]]}, "structure_after_relaxing": {"cell_A": [[7.836, 0.0, 0.0], [0.0, 7.836, 0.0], [0.0, 0.0, 11.016]], "symbols": ["Si", "Si", "Ge", "Si", "Si", "Si", "Ge", "Si", "Ge", "Si", "Si", "Si", "Ge", "Ge", "Si", "Ge", "Si", "Si", "Si", "Si", "Si", "Ge", "Si", "Ge", "Ge", "Ge", "Si", "Ge", "Ge", "Ge", "Si", "Ge"], "positions_A": [[-0.007, 0.02, 0.712], [1.951, -0.017, 2.043], [1.959, 1.943, 3.442], [-0.016, 1.922, 4.815], [0.021, -0.006, 6.171], [1.952, -0.016, 7.53], [1.929, 1.914, 8.951], [-0.018, 1.922, 10.345], [0.021, 3.896, 0.687], [1.95, 3.935, 2.095], [1.93, 5.893, 3.414], [0.003, 5.915, 4.788], [-0.008, 3.926, 6.142], [1.95, 3.937, 7.584], [1.958, 5.922, 8.923], [0.003, 5.916, 10.314], [3.924, -0.008, 0.739], [5.884, 0.002, 2.07], [5.878, 1.913, 3.471], [3.935, 1.921, 4.817], [3.898, 0.02, 6.198], [5.885, 0.004, 7.557], [5.906, 1.942, 8.978], [3.937, 1.922, 10.346], [3.897, 3.927, 0.715], [5.886, 3.914, 2.128], [5.905, 5.921, 3.443], [3.914, 5.915, 4.788], [3.926, 3.895, 6.172], [5.886, 3.914, 7.614], [5.878, 5.893, 8.95], [3.915, 5.917, 10.315]]}}, "second_layer": {"material": "Si0.40625Ge0.59375", "cell": "one special quasirandom structure of 32 atoms", "unstrained_a_by_Vegards_law_A": 5.561, "mean_strain_in_plane_percent": -0.36, "strain_along_growth_axis_percent": 0.03, "mean_tensile_stress_in_plane_GPa": -0.4, "mean_bond_lengths_A": {"Ge–Ge": 2.436, "Si–Ge": 2.393, "Si–Si": 2.361}, "band_gap_eV": {"HSE06": 1.021, "HSE06 with spin–orbit coupling": 0.955}, "HSE06_valleys_above_conduction_edge_eV": {"Δ": [0.0, 0.0, 0.0], "X": [0.13, 0.1, 0.1], "L": [0.31, 0.32, 0.33, 0.32], "Γ": [1.22]}, "splitting_of_top_two_valence_bands_from_its_parents_under_this_strain_eV": 0.032, "small_cells_own_highest_level_above_the_valence_edge_eV": 0.003, "structure_before_relaxing": {"cell_A": [[7.836, 0.0, 0.0], [0.0, 7.836, 0.0], [0.0, 0.0, 11.16]], "symbols": ["Si", "Si", "Ge", "Ge", "Ge", "Si", "Si", "Ge", "Ge", "Ge", "Ge", "Ge", "Ge", "Si", "Ge", "Ge", "Si", "Ge", "Si", "Ge", "Ge", "Si", "Ge", "Si", "Si", "Ge", "Ge", "Si", "Ge", "Ge", "Si", "Si"], "positions_A": [[0.0, 0.0, 0.697], [1.959, 0.0, 2.092], [1.959, 1.959, 3.487], [0.0, 1.959, 4.882], [0.0, 0.0, 6.277], [1.959, 0.0, 7.672], [1.959, 1.959, 9.067], [0.0, 1.959, 10.462], [0.0, 3.918, 0.697], [1.959, 3.918, 2.092], [1.959, 5.877, 3.487], [0.0, 5.877, 4.882], [0.0, 3.918, 6.277], [1.959, 3.918, 7.672], [1.959, 5.877, 9.067], [0.0, 5.877, 10.462], [3.918, 0.0, 0.697], [5.877, 0.0, 2.092], [5.877, 1.959, 3.487], [3.918, 1.959, 4.882], [3.918, 0.0, 6.277], [5.877, 0.0, 7.672], [5.877, 1.959, 9.067], [3.918, 1.959, 10.462], [3.918, 3.918, 0.697], [5.877, 3.918, 2.092], [5.877, 5.877, 3.487], [3.918, 5.877, 4.882], [3.918, 3.918, 6.277], [5.877, 3.918, 7.672], [5.877, 5.877, 9.067], [3.918, 5.877, 10.462]]}, "structure_after_relaxing": {"cell_A": [[7.836, 0.0, 0.0], [0.0, 7.836, 0.0], [0.0, 0.0, 11.125]], "symbols": ["Si", "Si", "Ge", "Ge", "Ge", "Si", "Si", "Ge", "Ge", "Ge", "Ge", "Ge", "Ge", "Si", "Ge", "Ge", "Si", "Ge", "Si", "Ge", "Ge", "Si", "Ge", "Si", "Si", "Ge", "Ge", "Si", "Ge", "Ge", "Si", "Si"], "positions_A": [[0.025, -0.0, 0.709], [1.971, -0.007, 2.03], [1.966, 1.925, 3.436], [-0.023, 1.95, 4.852], [-0.004, 0.004, 6.321], [1.975, 0.024, 7.676], [1.995, 1.955, 9.03], [0.035, 1.925, 10.417], [-0.005, 3.919, 0.684], [1.997, 3.927, 2.052], [1.994, 5.914, 3.459], [0.013, 5.885, 4.876], [0.027, 3.913, 6.292], [1.972, 3.893, 7.68], [1.989, 5.88, 9.034], [-0.023, 5.912, 10.423], [3.894, 0.004, 0.662], [5.867, 0.026, 2.053], [5.869, 1.953, 3.464], [3.94, 1.946, 4.856], [3.92, -0.024, 6.286], [5.86, -0.028, 7.682], [5.843, 1.926, 9.057], [3.887, 1.952, 10.439], [3.921, 3.915, 0.636], [5.837, 3.891, 2.076], [5.845, 5.882, 3.488], [3.907, 5.889, 4.878], [3.891, 3.939, 6.256], [5.865, 3.948, 7.687], [5.846, 5.911, 9.063], [3.937, 5.886, 10.444]]}}, "superlattice_before_relaxing": {"cell_A": [[7.836, 0.0, 0.0], [0.0, 7.836, 0.0], [0.0, 0.0, 33.212]], "symbols": ["Si", "Si", "Ge", "Si", "Si", "Si", "Ge", "Si", "Ge", "Si", "Si", "Si", "Ge", "Ge", "Si", "Ge", "Si", "Si", "Si", "Si", "Si", "Ge", "Si", "Ge", "Ge", "Ge", "Si", "Ge", "Ge", "Ge", "Si", "Ge", "Si", "Si", "Ge", "Si", "Ge", "Si", "Si", "Si", "Si", "Si", "Si", "Si", "Ge", "Ge", "Si", "Ge", "Si", "Si", "Ge", "Ge", "Ge", "Si", "Si", "Ge", "Ge", "Ge", "Ge", "Ge", "Ge", "Si", "Ge", "Ge", "Si", "Ge", "Si", "Ge", "Ge", "Si", "Ge", "Si", "Si", "Ge", "Ge", "Si", "Ge", "Ge", "Si", "Si", "Si", "Si", "Ge", "Ge", "Ge", "Ge", "Ge", "Ge", "Si", "Ge", "Si", "Ge", "Si", "Ge", "Ge", "Si"], "positions_A": [[7.829, 0.02, 0.712], [1.951, 7.819, 2.043], [1.959, 1.943, 3.442], [7.82, 1.922, 4.815], [0.021, 7.83, 6.171], [1.952, 7.82, 7.53], [1.929, 1.914, 8.951], [7.818, 1.922, 10.345], [0.021, 3.896, 0.687], [1.95, 3.935, 2.095], [1.93, 5.893, 3.414], [0.003, 5.915, 4.788], [7.828, 3.926, 6.142], [1.95, 3.937, 7.584], [1.958, 5.922, 8.923], [0.003, 5.916, 10.314], [3.924, 7.828, 0.739], [5.884, 0.002, 2.07], [5.878, 1.913, 3.471], [3.935, 1.921, 4.817], [3.898, 0.02, 6.198], [5.885, 0.004, 7.557], [5.906, 1.942, 8.978], [3.937, 1.922, 10.346], [3.897, 3.927, 0.715], [5.886, 3.914, 2.128], [5.905, 5.921, 3.443], [3.914, 5.915, 4.788], [3.926, 3.895, 6.172], [5.886, 3.914, 7.614], [5.878, 5.893, 8.95], [3.915, 5.917, 10.315], [7.829, 0.02, 11.729], [1.951, 7.819, 13.059], [1.959, 1.943, 14.458], [7.82, 1.922, 15.832], [0.021, 3.896, 11.703], [1.95, 3.935, 13.111], [1.93, 5.893, 14.431], [0.003, 5.915, 15.804], [3.924, 7.828, 11.755], [5.884, 0.002, 13.087], [5.878, 1.913, 14.487], [3.935, 1.921, 15.833], [3.897, 3.927, 11.732], [5.886, 3.914, 13.145], [5.905, 5.921, 14.46], [3.914, 5.915, 15.804], [0.025, 7.836, 17.233], [1.971, 7.829, 18.554], [1.966, 1.925, 19.96], [7.813, 1.95, 21.376], [7.832, 0.004, 22.846], [1.975, 0.024, 24.2], [1.995, 1.955, 25.554], [0.035, 1.925, 26.942], [7.831, 3.919, 17.208], [1.997, 3.927, 18.576], [1.994, 5.914, 19.983], [0.013, 5.885, 21.4], [0.027, 3.913, 22.816], [1.972, 3.893, 24.205], [1.989, 5.88, 25.558], [7.813, 5.912, 26.948], [3.894, 0.004, 17.187], [5.867, 0.026, 18.577], [5.869, 1.953, 19.989], [3.94, 1.946, 21.381], [3.92, 7.812, 22.811], [5.86, 7.809, 24.207], [5.843, 1.926, 25.581], [3.887, 1.952, 26.963], [3.921, 3.915, 17.161], [5.837, 3.891, 18.6], [5.845, 5.882, 20.012], [3.907, 5.889, 21.403], [3.891, 3.939, 22.781], [5.865, 3.948, 24.211], [5.846, 5.911, 25.587], [3.937, 5.886, 26.968], [0.025, 7.836, 28.358], [1.971, 7.829, 29.679], [1.966, 1.925, 31.085], [7.813, 1.95, 32.501], [7.831, 3.919, 28.333], [1.997, 3.927, 29.701], [1.994, 5.914, 31.108], [0.013, 5.885, 32.525], [3.894, 0.004, 28.312], [5.867, 0.026, 29.702], [5.869, 1.953, 31.114], [3.94, 1.946, 32.506], [3.921, 3.915, 28.286], [5.837, 3.891, 29.725], [5.845, 5.882, 31.137], [3.907, 5.889, 32.528]]}, "superlattice_after_relaxing": {"cell_A": [[7.836, 0.0, 0.0], [0.0, 7.836, 0.0], [0.0, 0.0, 33.212]], "symbols": ["Si", "Si", "Ge", "Si", "Si", "Si", "Ge", "Si", "Ge", "Si", "Si", "Si", "Ge", "Ge", "Si", "Ge", "Si", "Si", "Si", "Si", "Si", "Ge", "Si", "Ge", "Ge", "Ge", "Si", "Ge", "Ge", "Ge", "Si", "Ge", "Si", "Si", "Ge", "Si", "Ge", "Si", "Si", "Si", "Si", "Si", "Si", "Si", "Ge", "Ge", "Si", "Ge", "Si", "Si", "Ge", "Ge", "Ge", "Si", "Si", "Ge", "Ge", "Ge", "Ge", "Ge", "Ge", "Si", "Ge", "Ge", "Si", "Ge", "Si", "Ge", "Ge", "Si", "Ge", "Si", "Si", "Ge", "Ge", "Si", "Ge", "Ge", "Si", "Si", "Si", "Si", "Ge", "Ge", "Ge", "Ge", "Ge", "Ge", "Si", "Ge", "Si", "Ge", "Si", "Ge", "Ge", "Si"], "positions_A": [[7.829, 0.007, 0.72], [1.956, 7.817, 2.039], [1.962, 1.941, 3.44], [7.821, 1.922, 4.81], [0.022, 7.83, 6.167], [1.952, 7.818, 7.529], [1.929, 1.912, 8.954], [7.818, 1.919, 10.351], [0.023, 3.91, 0.706], [1.959, 3.936, 2.098], [1.932, 5.894, 3.414], [0.004, 5.914, 4.784], [7.829, 3.924, 6.14], [1.951, 3.936, 7.584], [1.959, 5.921, 8.924], [0.003, 5.917, 10.318], [3.926, 7.813, 0.726], [5.88, 0.001, 2.068], [5.876, 1.911, 3.469], [3.936, 1.919, 4.816], [3.899, 0.02, 6.198], [5.887, 0.003, 7.557], [5.907, 1.94, 8.981], [3.938, 1.921, 10.351], [3.897, 3.943, 0.702], [5.879, 3.915, 2.13], [5.904, 5.922, 3.443], [3.915, 5.914, 4.789], [3.928, 3.893, 6.173], [5.888, 3.913, 7.616], [5.879, 5.893, 8.952], [3.915, 5.917, 10.318], [7.829, 0.019, 11.738], [1.953, 7.818, 13.067], [1.959, 1.946, 14.462], [7.819, 1.92, 15.831], [0.022, 3.897, 11.706], [1.949, 3.936, 13.115], [1.929, 5.89, 14.438], [0.003, 5.916, 15.808], [3.924, 7.827, 11.761], [5.882, 0.001, 13.095], [5.877, 1.915, 14.492], [3.935, 1.943, 15.839], [3.896, 3.927, 11.736], [5.887, 3.915, 13.147], [5.906, 5.918, 14.467], [3.915, 5.893, 15.816], [0.02, 7.832, 17.193], [1.958, 7.838, 18.539], [1.959, 1.927, 19.953], [7.811, 1.951, 21.374], [7.833, 0.004, 22.845], [1.976, 0.025, 24.199], [1.995, 1.956, 25.553], [0.036, 1.927, 26.944], [7.826, 3.922, 17.157], [1.985, 3.919, 18.553], [1.99, 5.913, 19.963], [0.016, 5.886, 21.396], [0.028, 3.914, 22.814], [1.973, 3.893, 24.202], [1.989, 5.88, 25.558], [7.813, 5.912, 26.951], [3.897, 0.022, 17.202], [5.877, 0.018, 18.571], [5.876, 1.955, 19.974], [3.942, 1.947, 21.367], [3.919, 7.813, 22.802], [5.858, 7.808, 24.204], [5.842, 1.927, 25.581], [3.885, 1.954, 26.964], [3.926, 3.897, 17.165], [5.848, 3.899, 18.586], [5.848, 5.88, 20.011], [3.903, 5.889, 21.391], [3.889, 3.94, 22.772], [5.864, 3.949, 24.208], [5.845, 5.911, 25.587], [3.937, 5.885, 26.97], [0.025, 7.838, 28.361], [1.973, 7.827, 29.682], [1.974, 1.919, 31.09], [7.817, 1.926, 32.5], [7.831, 3.919, 28.344], [2.0, 3.931, 29.716], [2.0, 5.922, 31.127], [0.002, 5.909, 32.528], [3.892, 0.005, 28.31], [5.863, 0.029, 29.7], [5.861, 1.946, 31.125], [3.936, 1.922, 32.534], [3.92, 3.915, 28.291], [5.832, 3.89, 29.736], [5.839, 5.89, 31.138], [3.919, 5.914, 32.551]]}, "run_times": ["r²SCAN+rVV10 relaxation of a strained layer in VASP, 2 runs (32 atoms): 1,330 to 1,641 s each on 16 vCPUs (AMD EPYC, Intel Xeon).", "r²SCAN and HSE06 levels of a strained layer in VASP, 2 runs (32 atoms): 1,270 to 2,499 s each on 16 vCPUs (AMD EPYC).", "r²SCAN levels of a strained layer, without and with spin–orbit coupling, in VASP, 2 runs (32 atoms): 476 to 800 s each on 16 vCPUs (AMD EPYC, Intel Xeon).", "r²SCAN relaxation of the superlattice in VASP (96 atoms): 604 s on 60 vCPUs (Intel Xeon)."]}